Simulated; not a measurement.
{"material": "A free film of antipolar orthorhombic (Pbca) ZrO2 with (100) faces, 6 layers of cations thick, at its crystal's own lattice, with 2 × (H2O taken up) on each face of the cell", "series": ["A free film of ZrO2 with faces that come from the fluorite cube's {100}, 6 layers of cations thick, at its crystal's own lattice, with 2 × (H2O taken up) on each face of the cell. What changes is the phase and its face.", "A free film of antipolar orthorhombic (Pbca) ZrO2 with (100) faces, 6 layers of cations thick, at its crystal's own lattice, with both faces ended alike. What changes is the ending.", "A free film of a compound in the phase antipolar orthorhombic (Pbca) with (100) faces, 6 layers of cations thick, at its crystal's own lattice, with 2 × (H2O taken up) on each face of the cell. What changes is the compound.", "A free film of antipolar orthorhombic (Pbca) ZrO2 with (100) faces, 6 layers of cations thick, at its crystal's own lattice, with n × (H2O taken up) on each face of the cell. What changes is the number n."], "method": "Plane-wave PAW DFT in VASP 6.6.1, with static nuclei and a 600 eV cutoff, on a neutral periodic film of Zr12O28H8 with 14 Å of vacuum and a dipole correction. It was cut from the crystal's r²SCAN+rVV10 structure (indexed on a cell of 10.068, 5.263 and 5.085 Å at 90.0°, 90.0° and 90.0°), with a face of 5.085 × 5.263 Å at 90.0°. Energies are on a 2×2 k-mesh that is shifted off Γ. Levels are on a 2×2 one with Γ, which can miss a band's edge, and so are HSE06's energies, as differences from r²SCAN+rVV10's. One-shot HSE06 is HSE06's energy and levels on r²SCAN+rVV10's orbitals, without self-consistency. There is no vibrational energy, substrate or electrode. The learned potential PET-MAD, with an electrostatic term of ours, relaxed 543 arrangements of a face on 1 cut of the crystal, with the inside held, and then 48 whole films. With its steps, r²SCAN+rVV10 relaxed 3 structures, and this is the lowest that keeps the phase. The others ended +0.05 and +0.07 eV from it. No larger cell was searched, and no other phase unless the film fell into it. Every atom was free, with no symmetry. The other functionals' values are single points on that structure and on its crystal's. By our own marks, a film keeps its phase if at most a twentieth of its middle layers' bonds break, as few are new, and as vectors they lie within 0.35 Å of the crystal's on average. A bond that moves by over 1.2 Å counts as broken.", "known_errors": ["r²SCAN+rVV10's adsorption energies of water, with no vibrations, against 10 heats measured on oxides' powders: 39% off on average (our mark is 25%), and 10 are too large in size; the changes between them are 59% off (mark 50%), and 26 of 33 go the right way. This missed our marks.", "r²SCAN+rVV10's adsorption energies of water and ammonia, with no vibrations, against 6 from thermal desorption off single faces of TiO2 and MgO: 24% off on average (our mark is 25%), and 5 are too large in size; the changes between them are 40% off (mark 50%), and 6 of 6 go the right way. This met our marks.", "r²SCAN+rVV10's surface energies with water, against 7 measured on powders: 62% off on average (our mark is 25%), and 0 are too large in size; the changes between them are 92% off (mark 50%), and 13 of 17 go the right way. This missed our marks.", "The crystals' ionisation energies in HSE06, one-shot or self-consistent, against 9 from photoemission on oxides and GaN: 7% off on average (our mark is 10%), and 3 are too large in size; the changes between them are 71% off (mark 50%), and 24 of 27 go the right way. This missed our marks.", "A search with twice the effort, from another seed, found a lower form, by over 0.02 J/m², in 3 of 34 films with an ending or moved ions that keep their phase. The largest gain was 0.09 J/m², or 8% of their mean surface energy.", "The records give the forms so found, but a film with no such start may have missed as much.", "With hydrogen on the faces, the levels depend on which of several nearly tied arrangements is lowest. In 33 of our first 94 watered films with several forms, those within 0.1 eV of each other differed by over 0.5 eV in the vacuum's step, and by up to 1.9 eV, or 30% of an ionisation energy.", "In PBEsol, Quantum ESPRESSO's energies for each area differ from VASP's by 1.1% on average, in 82 of our bare films.", "On average over the 319 of our bare ZrO2 films that had both, one-shot HSE06 differs from self-consistent HSE06 by 0.2% in the energy for each area, +0.05 eV (+0.6%) in the ionisation energy and +0.12 eV (+2.4%) in the gap."], "doubts": ["Some of these results are doubtful; see the notes after them."], "thickness_at_the_crystal's_density_nm": 1.51, "r²SCAN+rVV10_phase": "Of the 40 bonds that its middle has as cut, it has broken 0, and it has made 0 new. As vectors they lie 0.01 Å from the crystal's. The coordination there is 6.8. So it keeps its phase.", "energies": {"about": "The film's energy over that of its crystal and the gases, for the area of its two faces, so it's their mean. The cell takes up 4 H2O, as free molecules at 0 K.", "surface_energy_J_per_m2": {"r²SCAN+rVV10": -0.091, "r²SCAN": -0.136, "PBEsol": -0.147, "LDA": -0.425, "one-shot HSE06": -0.034, "HSE06": -0.038}, "the_compound's_usual_phase": "monoclinic (P2₁/c)", "the_film's_energy_over_that_phase's_crystal_and_the_gases_meV_per_cation": {"r²SCAN+rVV10": -4.2, "r²SCAN": 2.0, "PBEsol": 0.1, "LDA": -91.8, "one-shot HSE06": 45.1, "HSE06": 44.4}, "its_own_crystal's_part_of_that_meV_per_cation": {"r²SCAN+rVV10": 21.0, "r²SCAN": 39.8, "PBEsol": 41.0, "LDA": 26.4, "one-shot HSE06": 54.5, "HSE06": 55.1}, "coverage": "7.47 × (H2O taken up) per nm²", "energy_of_the_change_from_the_bare_film_eV": {"for": "each (H2O taken up)", "r²SCAN+rVV10": -1.844, "r²SCAN": -1.682, "PBEsol": -1.564, "LDA": -1.983, "one-shot HSE06": -1.494, "HSE06": -1.495, "methods_agree_on_the_sign": "yes"}}, "r²SCAN+rVV10_stress": {"about": "The film's stress beyond its crystal's, as the mean of its two faces. It's positive where a face would shrink, and x is along the cell's first axis.", "surface_stress_N_per_m": {"xx": -1.01, "yy": -1.88, "xy": 0.0}}, "levels_eV": {"the_top's_vacuum_over_the_bottom's": {"r²SCAN+rVV10": 0.0, "r²SCAN": 0.0, "PBEsol": 0.0, "LDA": 0.0, "HSE06": 0.0}, "about_the_edges": "Against the vacuum beside each face. The film's own edges are its last filled and first empty levels, wherever in the film they lie. The crystal's edges are those of the bulk, placed by the mean potential at the middle layers' cations, so they leave out surface states and confinement.", "the_film's_own_edges": {"r²SCAN+rVV10": {"top": {"ionisation_energy": 7.28, "electron_affinity": 2.85}, "bottom": {"ionisation_energy": 7.29, "electron_affinity": 2.85}, "gap": 4.43}, "one-shot HSE06": {"top": {"ionisation_energy": 8.12, "electron_affinity": 2.38}, "bottom": {"ionisation_energy": 8.13, "electron_affinity": 2.39}, "gap": 5.74}, "HSE06": {"top": {"ionisation_energy": 8.13, "electron_affinity": 2.51}, "bottom": {"ionisation_energy": 8.13, "electron_affinity": 2.52}, "gap": 5.61}}, "the_crystal's_edges": {"r²SCAN+rVV10": {"top": {"ionisation_energy": 7.32, "electron_affinity": 2.97}, "bottom": {"ionisation_energy": 7.33, "electron_affinity": 2.97}, "gap": 4.35}, "one-shot HSE06": {"top": {"ionisation_energy": 8.08, "electron_affinity": 2.5}, "bottom": {"ionisation_energy": 8.08, "electron_affinity": 2.51}, "gap": 5.57}, "HSE06": {"top": {"ionisation_energy": 8.12, "electron_affinity": 2.64}, "bottom": {"ionisation_energy": 8.13, "electron_affinity": 2.64}, "gap": 5.48}}, "change_in_the_crystal's_ionisation_energy_from_the_bare_film_as_the_faces'_mean": {"r²SCAN+rVV10": -0.45, "one-shot HSE06": -0.44, "HSE06": -0.41, "methods_agree_on_the_sign": "yes"}}, "r²SCAN+rVV10_structure": {"about": "Coordinations are Hoppe's effective ones, with their weighted bond lengths. An anion's charge is Bader's, with its hydrogens'. A face's anions are those down to 1.2 Å under its outer layer of cations.", "space_group_within_0.05_A": "P2_1/c", "its_cut_leaves_two_like_faces": true, "the_crystal": {"coordination": 6.8, "bond_A": 2.151, "bader_charge_e": 2.68, "anions": ["8 O on 3 cations at 2.12 Å, -1.33 e", "8 O on 4 cations at 2.19 Å, -1.35 e"]}, "layers_of_cations_from_the_top": {"coordination": [6.7, 6.8, 6.8, 6.8, 6.8, 6.7], "bond_A": [2.138, 2.151, 2.15, 2.15, 2.151, 2.138], "bader_charge_e": [2.69, 2.68, 2.68, 2.68, 2.68, 2.69]}, "spacings_between_them_A": [2.323, 2.707, 2.327, 2.707, 2.322], "their_changes_from_the_crystal's_percent": [-0.1, -0.1, 0.1, -0.1, -0.1], "each_face's_anions_and_any_foreign_ones_inside": {"top": ["2 O on 4 cations at 2.18 Å, -1.35 e", "2 OH on 1 cation at 2.00 Å, -0.66 e", "2 OH on 2 cations at 2.17 Å, -0.69 e"], "bottom": ["2 O on 4 cations at 2.18 Å, -1.35 e", "2 OH on 1 cation at 2.00 Å, -0.66 e", "2 OH on 2 cations at 2.17 Å, -0.69 e"]}, "cell_A": [[5.085, 0.0, 0.0], [0.0, 5.263, 0.0], [0.0, 0.0, 30.5]], "fractional_positions": {"H": "0.5357 0.8068 0.7710; 0.0357 0.6935 0.7710; 0.1665 0.0851 0.7620; 0.6665 0.4152 0.7620; 0.8340 0.9149 0.2380; 0.3341 0.5851 0.2380; 0.4645 0.1933 0.2290; 0.9645 0.3064 0.2290", "O": "0.7060 0.8782 0.7630; 0.2060 0.6221 0.7630; 0.6402 0.3816 0.7313; 0.1402 0.1186 0.7313; 0.9956 0.7359 0.6723; 0.4956 0.7643 0.6723; 0.5001 0.2433 0.6579; 0.0002 0.2569 0.6579; 0.8694 0.8750 0.5958; 0.3694 0.6251 0.5958; 0.3707 0.1251 0.5693; 0.8707 0.3750 0.5693; 0.0026 0.7612 0.5074; 0.5026 0.7388 0.5074; 0.4980 0.2612 0.4926; 0.9980 0.2387 0.4926; 0.1299 0.6250 0.4307; 0.6299 0.8748 0.4307; 0.6312 0.3749 0.4042; 0.1312 0.1249 0.4041; 0.0004 0.7431 0.3420; 0.5004 0.7566 0.3420; 0.5049 0.2356 0.3277; 0.0049 0.2641 0.3277; 0.8603 0.8813 0.2687; 0.3603 0.6184 0.2687; 0.7942 0.3778 0.2370; 0.2942 0.1218 0.2370", "Zr": "0.2519 0.4732 0.7031; 0.7519 0.0270 0.7030; 0.2450 0.9690 0.6269; 0.7450 0.5310 0.6269; 0.2468 0.4669 0.5381; 0.7468 0.0330 0.5381; 0.2538 0.9669 0.4618; 0.7538 0.5330 0.4618; 0.2556 0.4689 0.3731; 0.7556 0.0309 0.3731; 0.2485 0.9729 0.2969; 0.7486 0.5267 0.2969"}}, "notes_on_the_results": {"doubts": ["The bare film that its change counts from is only metastable, 0.33 J/m² over one that has left the phase, in r²SCAN+rVV10."]}, "run_times": ["a crystal's r²SCAN+rVV10 relaxation in VASP, with steps from PET-MAD, 2 runs (12 to 24 atoms): 274 to 554 s each on 16 vCPUs (AMD EPYC).", "a search of the faces with the learned potential PET-MAD, 5 runs (36 to 48 atoms): 247 to 404 s each on 16 vCPUs (AMD EPYC, Intel Xeon).", "a film's r²SCAN+rVV10 relaxation in VASP, with steps from PET-MAD, 7 runs (36 to 48 atoms): 351 to 1,278 s each on 16 vCPUs (AMD EPYC, Intel Xeon).", "relaxations with the learned potential PET-MAD, 7 runs (36 to 48 atoms): 35 to 71 s each on 8 vCPUs (AMD EPYC, Intel Xeon).", "a film's single points in VASP, in r²SCAN+rVV10, r²SCAN, PBEsol and the LDA, with Bader's charges by critic2, 2 runs (36 to 48 atoms): 702 to 723 s each on 16 vCPUs (AMD EPYC).", "a film's one-shot HSE06 single point in VASP, after one in r²SCAN+rVV10, 2 runs (36 to 48 atoms): 452 to 485 s each on 16 vCPUs (AMD EPYC).", "a film's HSE06 single point in VASP, after one in r²SCAN+rVV10, 2 runs (36 to 48 atoms): 2,006 to 3,528 s each on 32 vCPUs (AMD EPYC, Intel Xeon).", "a crystal's single points in VASP, in r²SCAN+rVV10, r²SCAN, PBEsol and the LDA, with Bader's charges by critic2 (24 atoms): 333 s on 8 vCPUs (AMD EPYC).", "a crystal's one-shot HSE06 single point in VASP, after one in r²SCAN+rVV10, 2 runs (24 atoms): 216 to 330 s each on 16 vCPUs (AMD EPYC).", "a crystal's HSE06 single point in VASP, after one in r²SCAN+rVV10, 3 runs (12 to 24 atoms): 1,148 to 4,087 s each on 32 vCPUs (AMD EPYC).", "a crystal's single points in VASP, in r²SCAN+rVV10, r²SCAN, PBEsol and the LDA, with Bader's charges by critic2, 2 runs (12 to 24 atoms): 179 to 523 s each on 16 vCPUs (AMD EPYC).", "a crystal's one-shot HSE06 single point in VASP, after one in r²SCAN+rVV10 (12 atoms): 197 s on 8 vCPUs (AMD EPYC).", "a molecule's r²SCAN+rVV10 relaxation in VASP, and its single points in the other functionals (3 atoms): 457 s on 16 vCPUs (AMD EPYC)."]}